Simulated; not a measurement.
{"formula": "CaSiN2", "space_group": "Pbca", "property": "point defect", "of": {"defect": "N on Si's site", "site": ["Si", "8c", 0.2272, 0.5163, 0.812]}, "method": {"name": "DD-RSH-CAM supercell at one k-point, with the atoms held where r²SCAN left them after a search in PBEsol, and corrected for its size", "program": "VASP 6.6.1, with our DFT code for the band gap and the permittivities, and pydefect 0.10.1 for the correction", "known_error": "This sort of defect wasn't checked systematically, but donors' levels deeper than 0.1 eV were 0.4 eV from measured ones on average, and anion vacancies' 0.2 eV."}, "notes": ["Only the nearest neighbours are listed, so longer bonds may be left out.", "The remaining notes are on the crystal's structure and ground state.", "A real form can lie above another if it is made at high pressure or temperature. DFT can also misrank two forms, as r²SCAN puts rutile above anatase, and hcp Co above bcc.", "The gap in r²SCAN is typically 20 to 30% too narrow, by our tests."], "caution": "Some of these results are doubtful; see the notes after them.", "structure": {"cell": {"a": 5.121, "b": 10.196, "c": 14.788}, "sites": [["Ca", "8c", 0.1521, 0.2257, 0.1875], ["Ca", "8c", 0.241, 0.509, 0.5651], ["Si", "8c", 0.1837, 0.23, 0.4373], ["Si", "8c", 0.2272, 0.5163, 0.812], ["N", "8c", 0.0949, 0.5232, 0.2156], ["N", "8c", 0.1486, 0.7231, 0.0354], ["N", "8c", 0.1953, 0.5732, 0.4091], ["N", "8c", 0.2234, 0.1799, 0.8382]], "relaxed_in": "r²SCAN", "starting_structure": "a measured one from the Crystallography Open Database"}, "values": {"host_band_gap_eV": 5.46, "stable_charges": [1, 0, -1, -2, -3], "further_charges_may_be_stable": true, "transition_levels": [{"charges": "+1/0", "above_valence_band_eV": 2.24, "below_conduction_band_eV": 3.22}, {"charges": "0/-1", "above_valence_band_eV": 2.32, "below_conduction_band_eV": 3.14}, {"charges": "-1/-2", "above_valence_band_eV": 2.88, "below_conduction_band_eV": 2.58}, {"charges": "-2/-3", "above_valence_band_eV": 3.44, "below_conduction_band_eV": 2.01}]}, "ground_state": {"method": "r²SCAN", "program": "our DFT code", "energy_above_hull_meV_per_atom": 14, "magnetic_order": "none"}, "notes_on_the_results": {"notes": ["Charges from +1 to −3 were calculated, in a supercell of 128 atoms whose images lie 10.2 Å apart. There, at one mean-value k-point, away from Γ, VASP relaxed 23 defect structures with PBEsol, and then, with r²SCAN, the best at each charge that the defect held. A relaxation stops, often at its first step in the second functional, once it is predicted to gain under 4 meV more in the first or 8 meV in the second, and that gain is counted. One that runs out of steps may have up to 50 meV left. The size correction (after Kumagai and Oba) uses a static permittivity of 10.9 to 17.4 by axis. Of two sites it is on the one that is lowest at a charge of +1, by 0.59 eV in PBEsol. Its other charges were started only there, and on another site its levels may differ.", "VASP then ran DD-RSH-CAM on five of the defect's structures and on the perfect cell, with the atoms held. Those are the states that were stable in r²SCAN or might become so, and the hybrid hasn't tested any other charge. The valence-band top is the perfect cell's highest level, moved by r²SCAN's step from its k-point to the true top, and the gap of 5.5 eV is DD-RSH-CAM's by our DFT code. DD-RSH-CAM's share of exact exchange falls from 100% at short range to 22% at long range, which is the inverse of the crystal's electronic permittivity, and is half way between at 0.3 Å.", "As the Fermi level rises through the gap, the defect's charge seems to go from +1 to 0, then −1, then −2, then −3. (+1/0) lies 2.24 eV above the valence-band top and 3.22 eV below the conduction-band bottom. (0/−1) lies 2.32 eV above the valence-band top and 3.14 eV below the conduction-band bottom. (−1/−2) lies 2.88 eV above the valence-band top and 2.58 eV below the conduction-band bottom. (−2/−3) lies 3.44 eV above the valence-band top and 2.01 eV below the conduction-band bottom.", "Counting from the valence-band top, the study from r²SCAN's energies, in HSE06's gap of 4.7 eV, has (+1/−1) at 1.82 eV; (−1/−2) at 2.59 eV; (−2/−3) at 3.04 eV. That puts (+1/−1) 2.93 eV, (−1/−2) 2.15 eV and (−2/−3) 1.71 eV below HSE06's conduction-band bottom.", "At a charge of +1, it has 4 N at 1.48 to 1.53 Å, where Si had 4 N at 1.74 Å. At a charge of 0, with one unpaired electron and 64% of the atoms' spin on one N, it has 3 N at 1.38 to 1.41 Å, where Si had 4 N at 1.74 Å (of which 1 N is now 2.67 Å away), and lies 0.8 Å off the site. At a charge of −1, it has 2 N at 1.31 to 1.36 Å, where Si had 4 N at 1.74 Å (of which 2 N are now 2.62 to 3.44 Å away), and lies 1.4 Å off the site, and one Ca atom has moved 1.5 Å towards the defect's site. At a charge of −2, with one unpaired electron and 78% of the atoms' spin on two N, it has 2 N at 1.38 to 1.42 Å, where Si had 4 N at 1.74 Å (of which 2 N are now 2.74 to 3.61 Å away), and lies 1.4 Å off the site, and one Ca atom has moved 1.9 Å towards the defect's site. At a charge of −3, it has 2 N at 1.49 Å, where Si had 4 N at 1.74 Å (of which 2 N are now 2.91 to 4.08 Å away), and lies 1.6 Å off the site, and one Ca atom has moved 2.7 Å towards the defect's site.", "At a charge of −1, DD-RSH-CAM leaves a force of 2.4 eV/Å, net of any in the perfect cell, on an atom, so that state might gain up to some tenths of an eV by relaxing.", "At a charge of −3 at least one starting structure didn't settle, or rearranged the whole cell, and is left out.", "The study in r²SCAN has these doubts, which the hybrid hasn't tested. A separate search, for the crystal's doping limits, found this defect lower, with a formation energy at the valence-band top of 3.72 eV at a charge of +3, 5.38 eV at +2, 11.35 eV at −2, 14.51 eV at −3, 16.82 eV at −4 and 19.97 eV at −5, though perhaps on another site. So a stable charge or a level may be missing or wrong here.", "The charge 0 is stable by only 0.04 eV, which is within this method's error, so it may not be stable at all.", "The remaining notes are on the crystal's structure and ground state.", "The crystal lies 14 meV per atom above another structure of this formula, one from our own calculations in space group P2_12_12_1."]}, "run_times": {"this_property": ["Our DFT code, r²SCAN DFPT permittivity and Born charges with their ground state (64 atoms, 16 k-points, further k-points of its own for the field's response): 49 s on 16 vCPUs (AMD EPYC).", "Our DFT code, RPA@r²SCAN dielectric matrix at one q-point with its ground state (64 atoms, 2 k-points, 3,221 empty bands, 100 eV screening cutoff): 5.0 min on 16 vCPUs (AMD EPYC).", "Our DFT code, DD-RSH-CAM single point (64 atoms, 8 k-points): 3.9 min on 32 vCPUs (AMD EPYC).", "Our DFT code, DD-RSH-CAM's screened stand-in single point with band energies (64 atoms, 8 k-points, bands at 1 k-point): 3.9 min on 32 vCPUs (AMD EPYC).", "Our DFT code, r²SCAN single point (64 atoms, 16 k-points): 15 s on 16 vCPUs (AMD EPYC).", "Our DFT code, HSE06 single point with band energies (64 atoms, 8 k-points, bands at 1 k-point): 3.4 min on 32 vCPUs (AMD EPYC).", "Our DFT code, r²SCAN single point with band energies (64 atoms, 30 k-points, bands at 4 k-points): 25 s on 16 vCPUs (AMD EPYC).", "Our DFT code, r²SCAN DFPT Γ-point phonons, permittivity and Born charges with their ground state (64 atoms, 16 k-points, further k-points of its own for the field's response): 5.7 min on 16 vCPUs (AMD EPYC).", "pydefect, finite-size charge corrections, 29 runs: 2 to 4 s each on 4 vCPUs (AMD EPYC), summing to 92 s.", "Its runs, timed or not, include those on the perfect crystal, and the semilocal search for the defect's structures."]}}